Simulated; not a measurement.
{"formula": "Zr4C2BiS", "space_group": "P-6m2", "property": "orbital make-up of the electronic states", "method": {"name": "r²SCAN, with Löwdin's projections of the states", "program": "our DFT code", "known_error": "In our tests on 61 crystals, our DFT code and VASP agreed within 0.05 eV on a centre and 1 point on a share nine times in ten, but another choice of orbitals often changes a share by 10 to 60% of itself, and typically moves a centre by 0.1 eV, or by 0.3 for an early metal's d and 0.7 for a metal's p."}, "notes": ["Our DFT code projects the states on free atoms' orbitals, made orthogonal by Löwdin's method, and our own script averages over energy, so counts and shares are approximate.", "A shell's centre is the mean energy of the middle 80% of its filled states, over all its element's atoms, and its marks are the means around their 10% and 90% points. Its count includes its share of the bonds, so a formally empty shell has one too.", "Energies are from the Fermi level, and states are counted down to −17 eV. A shell may have gaps between its marks, so its centre is a mean and needn't be a level. Weight in a distant band can pull a mark far out, and the centre too.", "Densities of states are of both spins, and are converged to about 5%, except beside narrow peaks and in dips. Those at the Fermi level are averaged over about 0.1 eV, so beside a steep edge they take in its tail.", "The rest of the states lies in shells that aren't named, such as most elements' outer s, or in no orbital, as between the atoms. Most metals' empty p shells aren't projected on, so their neighbours' counts and shares take in part of that weight.", "These states are calculated without spin–orbit coupling, which would split Bi 6p."], "values": {"filled_shells": {"Zr 4d": {"electrons_per_atom": 3.0, "centre_eV": -3.23, "lower_mark_eV": null, "upper_mark_eV": -0.6}, "C 2p": {"electrons_per_atom": 3.3, "centre_eV": -3.53, "lower_mark_eV": -4.8, "upper_mark_eV": -2.8}, "Bi 6s": {"electrons_per_atom": 1.7, "centre_eV": -11.69, "lower_mark_eV": -13.2, "upper_mark_eV": -7.8}, "Bi 6p": {"electrons_per_atom": 3.4, "centre_eV": -3.57, "lower_mark_eV": -6.2, "upper_mark_eV": -1.1}, "S 3p": {"electrons_per_atom": 4.6, "centre_eV": -5.19, "lower_mark_eV": -6.6, "upper_mark_eV": -3.2}}, "states_at_the_fermi_level_per_eV_per_atom": 0.31, "mean_states_per_eV_per_atom_in_ranges_from_the_fermi_level": {"−1.5 to 0 eV": 0.31, "−0.3 to 0 eV": 0.3, "0 to 0.3 eV": 0.37, "0 to 1.5 eV": 0.45}, "shares_at_the_fermi_level_percent": {"Zr 4d": 73, "Bi 6p": 17, "C 2p": 4, "S 3p": 1, "Bi 6s": 1, "the rest": 5}, "states_at_the_fermi_level_per_eV_per_atom_of_its_element": {"Zr 4d": 0.44, "C 2p": 0.049, "Bi 6s": 0.02, "Bi 6p": 0.41, "S 3p": 0.031}}, "structure": {"cell": {"a": 3.442, "c": 13.352}, "sites": [["Zr", "2g", 0, 0, 0.364], ["Zr", "2h", "1/3", "2/3", 0.1815], ["C", "2i", "2/3", "1/3", 0.272], ["Bi", "1a", 0, 0, 0], ["S", "1d", "1/3", "2/3", 0.5]], "relaxed_in": "r²SCAN", "starting_structure": "a calculated one from the Open Quantum Materials Database"}, "ground_state": {"method": "r²SCAN", "program": "our DFT code", "energy_above_hull_meV_per_atom": 3, "magnetic_order": "none"}, "notes_on_the_results": {"notes": ["Part of Zr 4d lies far down, among the s bands, which pull its lower mark down to −8.6 eV, so that isn't given as a value.", "Within 1.5 eV of the Fermi level the density of states, per eV and atom and averaged over about 0.1 eV, is highest (0.64) at the upper end of that range. Within 1.5 eV of the Fermi level it is lowest (0.25) at −1.40 eV."]}, "run_times": {"this_property": ["Our DFT code, r²SCAN single point with density of states (8 atoms, 432 k-points, 2,420-point k-mesh for the density of states): 49 s on 4 vCPUs (AMD EPYC)."]}}